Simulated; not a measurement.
{"material": "amorphous Ca₀.₆Ti₀.₄O₁.₄ on GaN", "family": "amorphous insulators on GaN and silicon carbide", "design": {"channel": "GaN", "host": "Ca", "guest": "Ti", "share": 0.4, "nitrogen": 0}, "what": "one periodic stack of amorphous Ca₀.₆Ti₀.₄O₁.₄ and GaN(0001), with two interfaces", "formula": "Ca28Ga120Ti19H18N120O75", "method": "Quenched from the melt with the learned potential PET-MAD, and partly relaxed in r²SCAN with the channel's inner planes held. The barriers use this stack's line-up, HSE06 edges for the channel, and dielectric-dependent PBE0 edges for the vibrating glass. The channel is two mirrored halves, whose backs are capped with hydrogen and face each other across a gap.", "check_against_measurements": {"summary": "Barriers for holes were compared with 18 photoemission values from three groups, mostly of simple oxides on GaN. A change of insulator within one group's values was 0.63 eV off, against 1.03 eV for predicting no change, but among the metal oxides alone it was hardly better than predicting no change. Barriers for electrons failed the same check (1.6 eV off, no better than no change), and oxynitrides, the interface's own dipole and the other properties are unchecked.", "properties": {"barrier for holes": {"bar": "missed, with an error in a change of 0.63 eV, where 0.5 was allowed and predicting no change gives 1.03", "least_change_taken_as_resolved": "0.65 eV"}}, "failed": {"barrier for electrons": "an error in a change of 1.63 eV, against a bar of 0.50 and 1.60 for predicting no change"}}, "known_limit": "Against 12 measured cases on GaN and SiC, ten of this method's conduction edges were within about 0.8 eV, as often high as low. MgO's was about 3 eV too low, and that of an oxide of Al and Ti 1.5 eV too high. So a change in the barrier for electrons between insulators was no better than predicting none.", "caveats": ["By our own rule, a cell is partly crystallised if its cations' strongest Bragg peak is over half a perfect crystal's. Glassy ones have 0.15 to 0.4 of it, and some lie between.", "The hybrid's gaps of these glasses can miss those of real films by about 2 eV either way. Silica's is 9.9 eV against a measured 8.9 (Afanas'ev and Stesmans, 2000), and MgO's barriers on GaN are 2.3 eV for holes and 0.1 for electrons, against a measured 1.2 and 2.8 (Supardan and colleagues, 2019)."], "quench_ps": 13.8, "partly_crystallised": false, "strongest_bragg_peak_of_the_cations": 0.226, "barriers_ev": {"electrons": 0.996, "holes": 1.809}, "r2scan_gap_at_one_k_point_ev": 2.226, "largest_force_left_ev_angstrom": 0.043, "structure_from_learned_potential": {"lattice_angstrom": [[9.567, 5.524, 0.0], [-9.567, 5.524, 0.0], [0.0, 0.0, 48.281]], "sites_fractional": [["Ga", 0.0074, 0.5044, 0.5802], ["Ga", 0.1702, 0.8344, 0.5795], ["Ga", 0.0016, 0.9983, 0.5825], ["Ga", 0.1702, 0.3344, 0.5834], ["Ga", 0.3378, 0.6725, 0.5829], ["Ga", 0.3359, 0.1667, 0.582], ["Ga", 0.5026, 0.5039, 0.5837], ["Ga", 0.6713, 0.838, 0.5794], ["Ga", 0.5069, 0.0059, 0.5805], ["Ga", 0.6774, 0.342, 0.5808], ["Ga", 0.8383, 0.6698, 0.5806], ["Ga", 0.8392, 0.1707, 0.5794], ["N", 0.1718, 0.6691, 0.5673], ["N", 0.3386, 0.0019, 0.5678], ["N", 0.1678, 0.1668, 0.5689], ["N", 0.3362, 0.5025, 0.5693], ["N", 0.5042, 0.8375, 0.5675], ["N", 0.5052, 0.3375, 0.5691], ["N", 0.6695, 0.6687, 0.5686], ["N", 0.8398, 0.0034, 0.5673], ["N", 0.6721, 0.1731, 0.5675], ["N", 0.8413, 0.506, 0.567], ["N", 0.0032, 0.8354, 0.5673], ["N", 0.0062, 0.3369, 0.5679], ["Ga", 0.1677, 0.6668, 0.5272], ["Ga", 0.3342, 0.0007, 0.5274], ["Ga", 0.1665, 0.1667, 0.5283], ["Ga", 0.3337, 0.5002, 0.5285], ["Ga", 0.4998, 0.8333, 0.5274], ["Ga", 0.5005, 0.3342, 0.5283], ["Ga", 0.6664, 0.666, 0.5277], ["Ga", 0.8348, 0.0003, 0.5271], ["Ga", 0.6671, 0.1676, 0.5272], ["Ga", 0.8344, 0.5008, 0.527], ["Ga", 0.0002, 0.8339, 0.5272], ["Ga", 0.0017, 0.3341, 0.5275], ["N", 0.0, 0.5, 0.5141], ["N", 0.1667, 0.8333, 0.5141], ["N", 0.0, 0.0, 0.5141], ["N", 0.1667, 0.3333, 0.5141], ["N", 0.3333, 0.6667, 0.5141], ["N", 0.3333, 0.1667, 0.5141], ["N", 0.5, 0.5, 0.5141], ["N", 0.6667, 0.8333, 0.5141], ["N", 0.5, 0.0, 0.5141], ["N", 0.6667, 0.3333, 0.5141], ["N", 0.8333, 0.6667, 0.5141], ["N", 0.8333, 0.1667, 0.5141], ["Ga", 0.0, 0.5, 0.4735], ["Ga", 0.1667, 0.8333, 0.4735], ["Ga", 0.0, 0.0, 0.4735], ["Ga", 0.1667, 0.3333, 0.4735], ["Ga", 0.3333, 0.6667, 0.4735], ["Ga", 0.3333, 0.1667, 0.4735], ["Ga", 0.5, 0.5, 0.4735], ["Ga", 0.6667, 0.8333, 0.4735], ["Ga", 0.5, 0.0, 0.4735], ["Ga", 0.6667, 0.3333, 0.4735], ["Ga", 0.8333, 0.6667, 0.4735], ["Ga", 0.8333, 0.1667, 0.4735], ["N", 0.1667, 0.6667, 0.4603], ["N", 0.3333, 1.0, 0.4603], ["N", 0.1667, 0.1667, 0.4603], ["N", 0.3333, 0.5, 0.4603], ["N", 0.5, 0.8333, 0.4603], ["N", 0.5, 0.3333, 0.4603], ["N", 0.6667, 0.6667, 0.4603], ["N", 0.8333, 1.0, 0.4603], ["N", 0.6667, 0.1667, 0.4603], ["N", 0.8333, 0.5, 0.4603], ["N", 0.0, 0.8333, 0.4603], ["N", 1.0, 0.3333, 0.4603], ["Ga", 0.1667, 0.6667, 0.4198], ["Ga", 0.3333, 1.0, 0.4198], ["Ga", 0.1667, 0.1667, 0.4198], ["Ga", 0.3333, 0.5, 0.4198], ["Ga", 0.5, 0.8333, 0.4198], ["Ga", 0.5, 0.3333, 0.4198], ["Ga", 0.6667, 0.6667, 0.4198], ["Ga", 0.8333, 1.0, 0.4198], ["Ga", 0.6667, 0.1667, 0.4198], ["Ga", 0.8333, 0.5, 0.4198], ["Ga", 0.0, 0.8333, 0.4198], ["Ga", 1.0, 0.3333, 0.4198], ["N", 0.0, 0.5, 0.4065], ["N", 0.1667, 0.8333, 0.4065], ["N", 0.0, 0.0, 0.4065], ["N", 0.1667, 0.3333, 0.4065], ["N", 0.3333, 0.6667, 0.4065], ["N", 0.3333, 0.1667, 0.4065], ["N", 0.5, 0.5, 0.4065], ["N", 0.6667, 0.8333, 0.4065], ["N", 0.5, 0.0, 0.4065], ["N", 0.6667, 0.3333, 0.4065], ["N", 0.8333, 0.6667, 0.4065], ["N", 0.8333, 0.1667, 0.4065], ["Ga", 0.0, 0.5, 0.366], ["Ga", 0.1667, 0.8333, 0.366], ["Ga", 0.0, 0.0, 0.366], ["Ga", 0.1667, 0.3333, 0.366], ["Ga", 0.3333, 0.6667, 0.366], ["Ga", 0.3333, 0.1667, 0.366], ["Ga", 0.5, 0.5, 0.366], ["Ga", 0.6667, 0.8333, 0.366], ["Ga", 0.5, 0.0, 0.366], ["Ga", 0.6667, 0.3333, 0.366], ["Ga", 0.8333, 0.6667, 0.366], ["Ga", 0.8333, 0.1667, 0.366], ["N", 0.1667, 0.6667, 0.3527], ["N", 0.3333, 1.0, 0.3527], ["N", 0.1667, 0.1667, 0.3527], ["N", 0.3333, 0.5, 0.3527], ["N", 0.5, 0.8333, 0.3527], ["N", 0.5, 0.3333, 0.3527], ["N", 0.6667, 0.6667, 0.3527], ["N", 0.8333, 1.0, 0.3527], ["N", 0.6667, 0.1667, 0.3527], ["N", 0.8333, 0.5, 0.3527], ["N", 0.0, 0.8333, 0.3527], ["N", 1.0, 0.3333, 0.3527], ["H", 0.3333, 1.0, 0.3316], ["H", 0.1667, 0.1667, 0.3316], ["H", 0.3333, 0.5, 0.3316], ["H", 0.5, 0.8333, 0.3316], ["H", 0.6667, 0.6667, 0.3316], ["H", 0.6667, 0.1667, 0.3316], ["H", 0.8333, 0.5, 0.3316], ["H", 0.0, 0.8333, 0.3316], ["H", 1.0, 0.3333, 0.3316], ["Ga", 0.995, 0.4968, 0.001], ["Ga", 0.1668, 0.835, 0.0008], ["Ga", 0.9988, 0.9971, 0.9984], ["Ga", 0.1582, 0.3288, 0.9975], ["Ga", 0.3322, 0.6634, 0.0077], ["Ga", 0.3303, 0.1672, 0.9972], ["Ga", 0.497, 0.4945, 0.9998], ["Ga", 0.6668, 0.8317, 0.0008], ["Ga", 0.4924, 0.9932, 0.9993], ["Ga", 0.662, 0.329, 0.9986], ["Ga", 0.827, 0.6615, 0.0009], ["Ga", 0.8245, 0.1602, 0.9988], ["N", 0.1653, 0.6654, 0.0137], ["N", 0.3299, 0.0007, 0.0131], ["N", 0.1634, 0.1664, 0.0125], ["N", 0.3293, 0.4945, 0.0132], ["N", 0.4994, 0.8302, 0.0143], ["N", 0.496, 0.3303, 0.013], ["N", 0.6618, 0.6623, 0.0136], ["N", 0.832, 0.9977, 0.0132], ["N", 0.6588, 0.1601, 0.0131], ["N", 0.8288, 0.4956, 0.0139], ["N", 0.9967, 0.8288, 0.0134], ["N", 0.9931, 0.3295, 0.0128], ["Ga", 0.1647, 0.6667, 0.0548], ["Ga", 0.3335, 0.0014, 0.0533], ["Ga", 0.1666, 0.1665, 0.0526], ["Ga", 0.3327, 0.4966, 0.0542], ["Ga", 0.502, 0.8353, 0.0548], ["Ga", 0.4995, 0.332, 0.0531], ["Ga", 0.666, 0.6659, 0.0538], ["Ga", 0.8343, 0.0006, 0.0533], ["Ga", 0.6662, 0.1664, 0.0531], ["Ga", 0.832, 0.4988, 0.0538], ["Ga", 0.9994, 0.8334, 0.0536], ["Ga", 0.9991, 0.3321, 0.0532], ["N", 0.0, 0.5, 0.067], ["N", 0.1667, 0.8333, 0.067], ["N", 0.0, 0.0, 0.067], ["N", 0.1667, 0.3333, 0.067], ["N", 0.3333, 0.6667, 0.067], ["N", 0.3333, 0.1667, 0.067], ["N", 0.5, 0.5, 0.067], ["N", 0.6667, 0.8333, 0.067], ["N", 0.5, 0.0, 0.067], ["N", 0.6667, 0.3333, 0.067], ["N", 0.8333, 0.6667, 0.067], ["N", 0.8333, 0.1667, 0.067], ["Ga", 0.0, 0.5, 0.1076], ["Ga", 0.1667, 0.8333, 0.1076], ["Ga", 0.0, 0.0, 0.1076], ["Ga", 0.1667, 0.3333, 0.1076], ["Ga", 0.3333, 0.6667, 0.1076], ["Ga", 0.3333, 0.1667, 0.1076], ["Ga", 0.5, 0.5, 0.1076], ["Ga", 0.6667, 0.8333, 0.1076], ["Ga", 0.5, 0.0, 0.1076], ["Ga", 0.6667, 0.3333, 0.1076], ["Ga", 0.8333, 0.6667, 0.1076], ["Ga", 0.8333, 0.1667, 0.1076], ["N", 0.1667, 0.6667, 0.1208], ["N", 0.3333, 1.0, 0.1208], ["N", 0.1667, 0.1667, 0.1208], ["N", 0.3333, 0.5, 0.1208], ["N", 0.5, 0.8333, 0.1208], ["N", 0.5, 0.3333, 0.1208], ["N", 0.6667, 0.6667, 0.1208], ["N", 0.8333, 1.0, 0.1208], ["N", 0.6667, 0.1667, 0.1208], ["N", 0.8333, 0.5, 0.1208], ["N", 0.0, 0.8333, 0.1208], ["N", 1.0, 0.3333, 0.1208], ["Ga", 0.1667, 0.6667, 0.1614], ["Ga", 0.3333, 1.0, 0.1614], ["Ga", 0.1667, 0.1667, 0.1614], ["Ga", 0.3333, 0.5, 0.1614], ["Ga", 0.5, 0.8333, 0.1614], ["Ga", 0.5, 0.3333, 0.1614], ["Ga", 0.6667, 0.6667, 0.1614], ["Ga", 0.8333, 1.0, 0.1614], ["Ga", 0.6667, 0.1667, 0.1614], ["Ga", 0.8333, 0.5, 0.1614], ["Ga", 0.0, 0.8333, 0.1614], ["Ga", 1.0, 0.3333, 0.1614], ["N", 0.0, 0.5, 0.1746], ["N", 0.1667, 0.8333, 0.1746], ["N", 0.0, 0.0, 0.1746], ["N", 0.1667, 0.3333, 0.1746], ["N", 0.3333, 0.6667, 0.1746], ["N", 0.3333, 0.1667, 0.1746], ["N", 0.5, 0.5, 0.1746], ["N", 0.6667, 0.8333, 0.1746], ["N", 0.5, 0.0, 0.1746], ["N", 0.6667, 0.3333, 0.1746], ["N", 0.8333, 0.6667, 0.1746], ["N", 0.8333, 0.1667, 0.1746], ["Ga", 0.0, 0.5, 0.2152], ["Ga", 0.1667, 0.8333, 0.2152], ["Ga", 0.0, 0.0, 0.2152], ["Ga", 0.1667, 0.3333, 0.2152], ["Ga", 0.3333, 0.6667, 0.2152], ["Ga", 0.3333, 0.1667, 0.2152], ["Ga", 0.5, 0.5, 0.2152], ["Ga", 0.6667, 0.8333, 0.2152], ["Ga", 0.5, 0.0, 0.2152], ["Ga", 0.6667, 0.3333, 0.2152], ["Ga", 0.8333, 0.6667, 0.2152], ["Ga", 0.8333, 0.1667, 0.2152], ["N", 0.1667, 0.6667, 0.2284], ["N", 0.3333, 1.0, 0.2284], ["N", 0.1667, 0.1667, 0.2284], ["N", 0.3333, 0.5, 0.2284], ["N", 0.5, 0.8333, 0.2284], ["N", 0.5, 0.3333, 0.2284], ["N", 0.6667, 0.6667, 0.2284], ["N", 0.8333, 1.0, 0.2284], ["N", 0.6667, 0.1667, 0.2284], ["N", 0.8333, 0.5, 0.2284], ["N", 0.0, 0.8333, 0.2284], ["N", 1.0, 0.3333, 0.2284], ["H", 0.3333, 1.0, 0.2496], ["H", 0.1667, 0.1667, 0.2496], ["H", 0.3333, 0.5, 0.2496], ["H", 0.5, 0.8333, 0.2496], ["H", 0.6667, 0.6667, 0.2496], ["H", 0.6667, 0.1667, 0.2496], ["H", 0.8333, 0.5, 0.2496], ["H", 0.0, 0.8333, 0.2496], ["H", 1.0, 0.3333, 0.2496], ["O", 0.7823, 0.3137, 0.907], ["O", 0.5384, 0.0205, 0.6194], ["Ca", 0.5535, 0.1037, 0.7572], ["O", 0.1411, 0.1262, 0.9002], ["O", 0.0767, 0.7877, 0.741], ["Ti", 0.4127, 0.3253, 0.7589], ["Ca", 0.234, 0.1648, 0.8103], ["O", 0.157, 0.8178, 0.9619], ["O", 0.7467, 0.8104, 0.6886], ["O", 0.2438, 0.2864, 0.7705], ["Ca", 0.3341, 0.8116, 0.9313], ["O", 0.852, 0.6728, 0.6195], ["O", 0.9054, 0.1745, 0.8558], ["O", 0.4092, 0.3041, 0.8421], ["Ca", 0.1753, 0.1551, 0.6445], ["Ti", 0.5166, 0.452, 0.8653], ["Ca", 0.3002, 0.3266, 0.9344], ["Ca", 0.2103, 0.9829, 0.7112], ["O", 0.998, 0.9799, 0.9613], ["O", 0.3385, 0.1603, 0.6194], ["O", 0.1628, 0.3286, 0.6216], ["O", 0.8232, 0.6456, 0.9624], ["O", 0.2508, 0.6432, 0.7354], ["O", 0.354, 0.8976, 0.7481], ["O", 0.2177, 0.7682, 0.7979], ["O", 0.5468, 0.8614, 0.6632], ["Ca", 0.3465, 0.8635, 0.6446], ["O", 0.4072, 0.2027, 0.7316], ["Ti", 0.9874, 0.6714, 0.9491], ["O", 0.0142, 0.3395, 0.738], ["Ti", 0.9525, 0.8402, 0.7547], ["O", 0.5148, 0.609, 0.8551], ["Ti", 0.636, 0.6597, 0.7121], ["O", 0.5425, 0.3873, 0.785], ["Ca", 0.7645, 0.0927, 0.8191], ["O", 0.1642, 0.83, 0.6179], ["Ti", 0.0384, 0.8404, 0.6397], ["O", 0.4635, 0.9487, 0.963], ["O", 0.5381, 0.2504, 0.6817], ["Ti", 0.4649, 0.3383, 0.6999], ["O", 0.0244, 0.9842, 0.7859], ["Ca", 0.6043, 0.789, 0.8851], ["O", 0.6911, 0.4844, 0.8599], ["Ti", 0.3688, 0.9491, 0.8077], ["Ca", 0.5183, 0.3245, 0.6389], ["Ca", 0.8411, 0.9908, 0.9364], ["O", 0.8821, 0.724, 0.7892], ["Ti", 0.4917, 0.9972, 0.8702], ["O", 0.2904, 0.8252, 0.6928], ["O", 0.1443, 0.9601, 0.6667], ["Ti", 0.5684, 0.6624, 0.9411], ["O", 0.7657, 0.8776, 0.8231], ["O", 0.1536, 0.3533, 0.9608], ["Ti", 0.8879, 0.3426, 0.7633], ["Ti", 0.7904, 0.1862, 0.885], ["O", 0.0159, 0.5526, 0.7677], ["O", 0.3638, 0.0082, 0.8431], ["O", 0.8317, 0.1588, 0.6177], ["Ca", 0.8562, 0.7029, 0.8809], ["O", 0.7142, 0.3813, 0.6188], ["O", 0.588, 0.9982, 0.7167], ["O", 0.4728, 0.8401, 0.8568], ["O", 0.6637, 0.8169, 0.9626], ["Ca", 0.9884, 0.3213, 0.6478], ["Ti", 0.174, 0.7151, 0.7602], ["Ca", 0.9673, 0.3368, 0.939], ["Ca", 0.0144, 0.1509, 0.7571], ["O", 0.3835, 0.9969, 0.9003], ["O", 0.0055, 0.5268, 0.9627], ["O", 0.5187, 0.7352, 0.7149], ["O", 0.4432, 0.6888, 0.9226], ["O", 0.968, 0.6799, 0.663], ["O", 0.8562, 0.9131, 0.8879], ["Ti", 0.9888, 0.0821, 0.8764], ["Ca", 0.9784, 0.6122, 0.8132], ["O", 0.4918, 0.4989, 0.961], ["O", 0.6889, 0.8648, 0.6179], ["O", 0.3823, 0.0961, 0.7896], ["O", 0.003, 0.5006, 0.6191], ["O", 0.9644, 0.7673, 0.8409], ["Ti", 0.8737, 0.5172, 0.6383], ["Ca", 0.3101, 0.1349, 0.8749], ["O", 0.7422, 0.3225, 0.7416], ["O", 0.5099, 0.5141, 0.6222], ["O", 0.9989, 0.9691, 0.621], ["O", 0.8665, 0.4143, 0.6692], ["Ca", 0.2316, 0.4397, 0.7176], ["O", 0.4565, 0.357, 0.8989], ["Ca", 0.7223, 0.2389, 0.6967], ["O", 0.7788, 0.0885, 0.6713], ["Ca", 0.612, 0.1312, 0.9392], ["O", 0.3227, 0.171, 0.9597], ["O", 0.6421, 0.0164, 0.8984], ["O", 0.6581, 0.3227, 0.9616], ["Ca", 0.7504, 0.5157, 0.7657], ["O", 0.5325, 0.9577, 0.8001], ["O", 0.1642, 0.4788, 0.678], ["Ca", 0.6132, 0.3097, 0.8248], ["Ti", 0.3972, 0.8196, 0.7195], ["Ti", 0.6845, 0.0099, 0.6342], ["O", 0.671, 0.6526, 0.9128], ["O", 0.5956, 0.5283, 0.6843], ["Ca", 0.6632, 0.4402, 0.9256], ["O", 0.8368, 0.1684, 0.7765], ["O", 0.8111, 0.3885, 0.7984], ["O", 0.3399, 0.6916, 0.62], ["O", 0.3088, 0.3024, 0.6832], ["Ca", 0.1668, 0.9978, 0.9357], ["Ca", 0.6878, 0.6951, 0.6443], ["Ca", 0.0658, 0.5962, 0.6934], ["O", 0.0648, 0.0483, 0.8429], ["Ca", 0.5319, 0.7503, 0.8208], ["O", 0.6485, 0.1563, 0.8545], ["Ca", 0.3249, 0.5207, 0.6443], ["Ti", 0.664, 0.9227, 0.6909], ["O", 0.8082, 0.1473, 0.9613], ["Ti", 0.9282, 0.8761, 0.8184], ["O", 0.0014, 0.6941, 0.9131], ["O", 0.9303, 0.1767, 0.906], ["O", 0.0086, 0.9826, 0.7311], ["O", 0.7727, 0.7003, 0.7384], ["O", 0.4801, 0.4688, 0.7323]]}, "structure_after_r2scan": {"lattice_angstrom": [[9.567, 5.524, 0.0], [-9.567, 5.524, 0.0], [0.0, 0.0, 48.281]], "sites_fractional": [["Ga", 0.0053, 0.5048, 0.5801], ["Ga", 0.1688, 0.835, 0.5795], ["Ga", 0.0003, 0.9987, 0.5819], ["Ga", 0.1681, 0.3351, 0.5831], ["Ga", 0.3363, 0.6722, 0.5827], ["Ga", 0.3347, 0.1675, 0.5817], ["Ga", 0.5015, 0.5051, 0.5834], ["Ga", 0.6702, 0.8392, 0.5794], ["Ga", 0.5053, 0.0062, 0.5802], ["Ga", 0.6755, 0.3425, 0.5809], ["Ga", 0.8368, 0.6705, 0.5805], ["Ga", 0.8376, 0.1709, 0.5793], ["N", 0.1703, 0.6696, 0.5674], ["N", 0.3371, 0.0022, 0.5678], ["N", 0.1667, 0.1677, 0.5687], ["N", 0.3349, 0.5027, 0.5691], ["N", 0.5031, 0.8381, 0.5676], ["N", 0.5043, 0.3385, 0.5691], ["N", 0.6687, 0.6701, 0.5685], ["N", 0.8385, 0.0041, 0.5672], ["N", 0.6708, 0.1737, 0.5675], ["N", 0.8397, 0.5065, 0.567], ["N", 0.0023, 0.8356, 0.5672], ["N", 0.0042, 0.3375, 0.5679], ["Ga", 0.1675, 0.6669, 0.5273], ["Ga", 0.334, 0.0007, 0.5274], ["Ga", 0.1664, 0.167, 0.5281], ["Ga", 0.3335, 0.5002, 0.5284], ["Ga", 0.4996, 0.8334, 0.5274], ["Ga", 0.5005, 0.3344, 0.5282], ["Ga", 0.6664, 0.6663, 0.5277], ["Ga", 0.8346, 0.0005, 0.5271], ["Ga", 0.667, 0.1678, 0.5272], ["Ga", 0.8343, 0.5009, 0.527], ["Ga", 0.0001, 0.8338, 0.5271], ["Ga", 0.0015, 0.3342, 0.5274], ["N", 0.0, 0.5, 0.5141], ["N", 0.1667, 0.8333, 0.5141], ["N", 0.0, 0.0, 0.5141], ["N", 0.1667, 0.3333, 0.5141], ["N", 0.3333, 0.6667, 0.5141], ["N", 0.3333, 0.1667, 0.5141], ["N", 0.5, 0.5, 0.5141], ["N", 0.6667, 0.8333, 0.5141], ["N", 0.5, 0.0, 0.5141], ["N", 0.6667, 0.3333, 0.5141], ["N", 0.8333, 0.6667, 0.5141], ["N", 0.8333, 0.1667, 0.5141], ["Ga", 0.0, 0.5, 0.4735], ["Ga", 0.1667, 0.8333, 0.4735], ["Ga", 0.0, 0.0, 0.4735], ["Ga", 0.1667, 0.3333, 0.4735], ["Ga", 0.3333, 0.6667, 0.4735], ["Ga", 0.3333, 0.1667, 0.4735], ["Ga", 0.5, 0.5, 0.4735], ["Ga", 0.6667, 0.8333, 0.4735], ["Ga", 0.5, 0.0, 0.4735], ["Ga", 0.6667, 0.3333, 0.4735], ["Ga", 0.8333, 0.6667, 0.4735], ["Ga", 0.8333, 0.1667, 0.4735], ["N", 0.1667, 0.6667, 0.4603], ["N", 0.3333, 1.0, 0.4603], ["N", 0.1667, 0.1667, 0.4603], ["N", 0.3333, 0.5, 0.4603], ["N", 0.5, 0.8333, 0.4603], ["N", 0.5, 0.3333, 0.4603], ["N", 0.6667, 0.6667, 0.4603], ["N", 0.8333, 1.0, 0.4603], ["N", 0.6667, 0.1667, 0.4603], ["N", 0.8333, 0.5, 0.4603], ["N", 0.0, 0.8333, 0.4603], ["N", 1.0, 0.3333, 0.4603], ["Ga", 0.1667, 0.6667, 0.4198], ["Ga", 0.3333, 1.0, 0.4198], ["Ga", 0.1667, 0.1667, 0.4198], ["Ga", 0.3333, 0.5, 0.4198], ["Ga", 0.5, 0.8333, 0.4198], ["Ga", 0.5, 0.3333, 0.4198], ["Ga", 0.6667, 0.6667, 0.4198], ["Ga", 0.8333, 1.0, 0.4198], ["Ga", 0.6667, 0.1667, 0.4198], ["Ga", 0.8333, 0.5, 0.4198], ["Ga", 0.0, 0.8333, 0.4198], ["Ga", 1.0, 0.3333, 0.4198], ["N", 0.0, 0.5, 0.4065], ["N", 0.1667, 0.8333, 0.4065], ["N", 0.0, 0.0, 0.4065], ["N", 0.1667, 0.3333, 0.4065], ["N", 0.3333, 0.6667, 0.4065], ["N", 0.3333, 0.1667, 0.4065], ["N", 0.5, 0.5, 0.4065], ["N", 0.6667, 0.8333, 0.4065], ["N", 0.5, 0.0, 0.4065], ["N", 0.6667, 0.3333, 0.4065], ["N", 0.8333, 0.6667, 0.4065], ["N", 0.8333, 0.1667, 0.4065], ["Ga", 0.0, 0.5, 0.366], ["Ga", 0.1667, 0.8333, 0.366], ["Ga", 0.0, 0.0, 0.366], ["Ga", 0.1667, 0.3333, 0.366], ["Ga", 0.3333, 0.6667, 0.366], ["Ga", 0.3333, 0.1667, 0.366], ["Ga", 0.5, 0.5, 0.366], ["Ga", 0.6667, 0.8333, 0.366], ["Ga", 0.5, 0.0, 0.366], ["Ga", 0.6667, 0.3333, 0.366], ["Ga", 0.8333, 0.6667, 0.366], ["Ga", 0.8333, 0.1667, 0.366], ["N", 0.1667, 0.6667, 0.3527], ["N", 0.3333, 1.0, 0.3527], ["N", 0.1667, 0.1667, 0.3527], ["N", 0.3333, 0.5, 0.3527], ["N", 0.5, 0.8333, 0.3527], ["N", 0.5, 0.3333, 0.3527], ["N", 0.6667, 0.6667, 0.3527], ["N", 0.8333, 1.0, 0.3527], ["N", 0.6667, 0.1667, 0.3527], ["N", 0.8333, 0.5, 0.3527], ["N", 0.0, 0.8333, 0.3527], ["N", 1.0, 0.3333, 0.3527], ["H", 0.3333, 1.0, 0.3316], ["H", 0.1667, 0.1667, 0.3316], ["H", 0.3333, 0.5, 0.3316], ["H", 0.5, 0.8333, 0.3316], ["H", 0.6667, 0.6667, 0.3316], ["H", 0.6667, 0.1667, 0.3316], ["H", 0.8333, 0.5, 0.3316], ["H", 0.0, 0.8333, 0.3316], ["H", 1.0, 0.3333, 0.3316], ["Ga", 0.9953, 0.4957, 0.0013], ["Ga", 0.1668, 0.8342, 0.0006], ["Ga", 0.9993, 0.9971, 0.9985], ["Ga", 0.1595, 0.329, 0.9975], ["Ga", 0.3325, 0.6633, 0.0077], ["Ga", 0.3309, 0.1666, 0.9974], ["Ga", 0.4978, 0.4943, 0.9999], ["Ga", 0.6671, 0.8309, 0.0007], ["Ga", 0.4931, 0.9927, 0.9995], ["Ga", 0.6626, 0.3283, 0.9985], ["Ga", 0.8278, 0.661, 0.0009], ["Ga", 0.8251, 0.1596, 0.9988], ["N", 0.1653, 0.6651, 0.0136], ["N", 0.3301, 0.9997, 0.013], ["N", 0.1641, 0.1661, 0.0124], ["N", 0.3302, 0.4945, 0.013], ["N", 0.5003, 0.8299, 0.0142], ["N", 0.497, 0.3301, 0.0129], ["N", 0.6626, 0.6619, 0.0134], ["N", 0.8323, 0.9969, 0.013], ["N", 0.6599, 0.1601, 0.013], ["N", 0.8293, 0.4953, 0.0138], ["N", 0.9973, 0.8285, 0.0132], ["N", 0.9941, 0.3288, 0.0127], ["Ga", 0.1647, 0.6668, 0.0547], ["Ga", 0.3333, 0.0012, 0.0533], ["Ga", 0.1666, 0.1665, 0.0527], ["Ga", 0.3327, 0.4965, 0.0542], ["Ga", 0.5022, 0.8354, 0.0547], ["Ga", 0.4996, 0.332, 0.0531], ["Ga", 0.6662, 0.6659, 0.0538], ["Ga", 0.8343, 0.0006, 0.0533], ["Ga", 0.6663, 0.1664, 0.0531], ["Ga", 0.8318, 0.4988, 0.0538], ["Ga", 0.9994, 0.8334, 0.0535], ["Ga", 0.9991, 0.3318, 0.0532], ["N", 0.0, 0.5, 0.067], ["N", 0.1667, 0.8333, 0.067], ["N", 0.0, 0.0, 0.067], ["N", 0.1667, 0.3333, 0.067], ["N", 0.3333, 0.6667, 0.067], ["N", 0.3333, 0.1667, 0.067], ["N", 0.5, 0.5, 0.067], ["N", 0.6667, 0.8333, 0.067], ["N", 0.5, 0.0, 0.067], ["N", 0.6667, 0.3333, 0.067], ["N", 0.8333, 0.6667, 0.067], ["N", 0.8333, 0.1667, 0.067], ["Ga", 0.0, 0.5, 0.1076], ["Ga", 0.1667, 0.8333, 0.1076], ["Ga", 0.0, 0.0, 0.1076], ["Ga", 0.1667, 0.3333, 0.1076], ["Ga", 0.3333, 0.6667, 0.1076], ["Ga", 0.3333, 0.1667, 0.1076], ["Ga", 0.5, 0.5, 0.1076], ["Ga", 0.6667, 0.8333, 0.1076], ["Ga", 0.5, 0.0, 0.1076], ["Ga", 0.6667, 0.3333, 0.1076], ["Ga", 0.8333, 0.6667, 0.1076], ["Ga", 0.8333, 0.1667, 0.1076], ["N", 0.1667, 0.6667, 0.1208], ["N", 0.3333, 1.0, 0.1208], ["N", 0.1667, 0.1667, 0.1208], ["N", 0.3333, 0.5, 0.1208], ["N", 0.5, 0.8333, 0.1208], ["N", 0.5, 0.3333, 0.1208], ["N", 0.6667, 0.6667, 0.1208], ["N", 0.8333, 1.0, 0.1208], ["N", 0.6667, 0.1667, 0.1208], ["N", 0.8333, 0.5, 0.1208], ["N", 0.0, 0.8333, 0.1208], ["N", 1.0, 0.3333, 0.1208], ["Ga", 0.1667, 0.6667, 0.1614], ["Ga", 0.3333, 1.0, 0.1614], ["Ga", 0.1667, 0.1667, 0.1614], ["Ga", 0.3333, 0.5, 0.1614], ["Ga", 0.5, 0.8333, 0.1614], ["Ga", 0.5, 0.3333, 0.1614], ["Ga", 0.6667, 0.6667, 0.1614], ["Ga", 0.8333, 1.0, 0.1614], ["Ga", 0.6667, 0.1667, 0.1614], ["Ga", 0.8333, 0.5, 0.1614], ["Ga", 0.0, 0.8333, 0.1614], ["Ga", 1.0, 0.3333, 0.1614], ["N", 0.0, 0.5, 0.1746], ["N", 0.1667, 0.8333, 0.1746], ["N", 0.0, 0.0, 0.1746], ["N", 0.1667, 0.3333, 0.1746], ["N", 0.3333, 0.6667, 0.1746], ["N", 0.3333, 0.1667, 0.1746], ["N", 0.5, 0.5, 0.1746], ["N", 0.6667, 0.8333, 0.1746], ["N", 0.5, 0.0, 0.1746], ["N", 0.6667, 0.3333, 0.1746], ["N", 0.8333, 0.6667, 0.1746], ["N", 0.8333, 0.1667, 0.1746], ["Ga", 0.0, 0.5, 0.2152], ["Ga", 0.1667, 0.8333, 0.2152], ["Ga", 0.0, 0.0, 0.2152], ["Ga", 0.1667, 0.3333, 0.2152], ["Ga", 0.3333, 0.6667, 0.2152], ["Ga", 0.3333, 0.1667, 0.2152], ["Ga", 0.5, 0.5, 0.2152], ["Ga", 0.6667, 0.8333, 0.2152], ["Ga", 0.5, 0.0, 0.2152], ["Ga", 0.6667, 0.3333, 0.2152], ["Ga", 0.8333, 0.6667, 0.2152], ["Ga", 0.8333, 0.1667, 0.2152], ["N", 0.1667, 0.6667, 0.2284], ["N", 0.3333, 1.0, 0.2284], ["N", 0.1667, 0.1667, 0.2284], ["N", 0.3333, 0.5, 0.2284], ["N", 0.5, 0.8333, 0.2284], ["N", 0.5, 0.3333, 0.2284], ["N", 0.6667, 0.6667, 0.2284], ["N", 0.8333, 1.0, 0.2284], ["N", 0.6667, 0.1667, 0.2284], ["N", 0.8333, 0.5, 0.2284], ["N", 0.0, 0.8333, 0.2284], ["N", 1.0, 0.3333, 0.2284], ["H", 0.3333, 1.0, 0.2496], ["H", 0.1667, 0.1667, 0.2496], ["H", 0.3333, 0.5, 0.2496], ["H", 0.5, 0.8333, 0.2496], ["H", 0.6667, 0.6667, 0.2496], ["H", 0.6667, 0.1667, 0.2496], ["H", 0.8333, 0.5, 0.2496], ["H", 0.0, 0.8333, 0.2496], ["H", 1.0, 0.3333, 0.2496], ["O", 0.783, 0.3118, 0.9066], ["O", 0.5333, 0.0188, 0.6192], ["Ca", 0.5664, 0.0964, 0.7598], ["O", 0.1436, 0.1235, 0.8998], ["O", 0.072, 0.7949, 0.7407], ["Ti", 0.4063, 0.3355, 0.7587], ["Ca", 0.2375, 0.1606, 0.8108], ["O", 0.1561, 0.8149, 0.9613], ["O", 0.7423, 0.8162, 0.6891], ["O", 0.2411, 0.2919, 0.7733], ["Ca", 0.3355, 0.8097, 0.932], ["O", 0.8479, 0.6751, 0.6194], ["O", 0.9068, 0.1755, 0.8554], ["O", 0.4103, 0.3003, 0.8424], ["Ca", 0.1696, 0.1561, 0.6437], ["Ti", 0.5176, 0.4488, 0.8655], ["Ca", 0.3038, 0.3256, 0.9346], ["Ca", 0.202, 0.9884, 0.7111], ["O", 0.9976, 0.9813, 0.9612], ["O", 0.3358, 0.1641, 0.619], ["O", 0.1572, 0.33, 0.6213], ["O", 0.8239, 0.6435, 0.9622], ["O", 0.2414, 0.6497, 0.7342], ["O", 0.3509, 0.9033, 0.7484], ["O", 0.2136, 0.7702, 0.7978], ["O", 0.5432, 0.8631, 0.6629], ["Ca", 0.3424, 0.8579, 0.6443], ["O", 0.3834, 0.2106, 0.7305], ["Ti", 0.9864, 0.6653, 0.949], ["O", 0.0151, 0.3434, 0.7401], ["Ti", 0.9477, 0.8457, 0.7552], ["O", 0.5129, 0.6044, 0.8552], ["Ti", 0.6309, 0.6673, 0.7126], ["O", 0.5409, 0.3899, 0.7837], ["Ca", 0.7616, 0.0847, 0.8195], ["O", 0.1626, 0.8326, 0.618], ["Ti", 0.0347, 0.8426, 0.6395], ["O", 0.4656, 0.9484, 0.9631], ["O", 0.5315, 0.259, 0.6825], ["Ti", 0.455, 0.347, 0.6997], ["O", 0.0231, 0.9862, 0.7861], ["Ca", 0.6053, 0.7858, 0.885], ["O", 0.6913, 0.4826, 0.8589], ["Ti", 0.3711, 0.945, 0.8088], ["Ca", 0.5128, 0.3276, 0.6392], ["Ca", 0.8402, 0.9894, 0.9363], ["O", 0.8834, 0.7269, 0.7892], ["Ti", 0.4941, 0.993, 0.8706], ["O", 0.2862, 0.8338, 0.6923], ["O", 0.1342, 0.9635, 0.6668], ["Ti", 0.5684, 0.6607, 0.9411], ["O", 0.7627, 0.8729, 0.823], ["O", 0.1564, 0.3524, 0.9605], ["Ti", 0.8829, 0.3452, 0.7637], ["Ti", 0.7915, 0.1849, 0.8846], ["O", 0.0088, 0.5585, 0.7669], ["O", 0.3642, 0.0044, 0.844], ["O", 0.8279, 0.1607, 0.6176], ["Ca", 0.8546, 0.6994, 0.8807], ["O", 0.7086, 0.3832, 0.6188], ["O", 0.5833, 0.0056, 0.7162], ["O", 0.4757, 0.8372, 0.8563], ["O", 0.6642, 0.8156, 0.9625], ["Ca", 0.9835, 0.3246, 0.648], ["Ti", 0.1682, 0.7215, 0.7601], ["Ca", 0.9698, 0.3346, 0.9387], ["Ca", 0.0117, 0.1554, 0.7592], ["O", 0.3865, 0.9925, 0.9008], ["O", 0.0039, 0.5213, 0.9628], ["O", 0.515, 0.7446, 0.7155], ["O", 0.4433, 0.6871, 0.9225], ["O", 0.9629, 0.6821, 0.6628], ["O", 0.8579, 0.9116, 0.8872], ["Ti", 0.9906, 0.0821, 0.8764], ["Ca", 0.9768, 0.6114, 0.8136], ["O", 0.4925, 0.4974, 0.9609], ["O", 0.6864, 0.8673, 0.6179], ["O", 0.3954, 0.0976, 0.7913], ["O", 0.9975, 0.5023, 0.619], ["O", 0.9638, 0.7659, 0.8409], ["Ti", 0.8685, 0.5191, 0.6382], ["Ca", 0.3166, 0.1337, 0.8761], ["O", 0.7393, 0.3248, 0.7416], ["O", 0.5084, 0.5171, 0.6219], ["O", 0.9966, 0.97, 0.6201], ["O", 0.8614, 0.4171, 0.6693], ["Ca", 0.2254, 0.4475, 0.7177], ["O", 0.4607, 0.3547, 0.8991], ["Ca", 0.7137, 0.2435, 0.6967], ["O", 0.7734, 0.0928, 0.6713], ["Ca", 0.6135, 0.1295, 0.9391], ["O", 0.323, 0.1691, 0.9599], ["O", 0.6455, 0.0138, 0.8981], ["O", 0.6589, 0.3202, 0.9614], ["Ca", 0.7505, 0.5211, 0.7657], ["O", 0.5313, 0.9468, 0.8003], ["O", 0.1587, 0.4852, 0.6779], ["Ca", 0.6094, 0.3057, 0.824], ["Ti", 0.3918, 0.8275, 0.7193], ["Ti", 0.681, 0.0121, 0.6343], ["O", 0.6714, 0.6521, 0.9126], ["O", 0.5911, 0.5369, 0.6848], ["Ca", 0.6699, 0.4424, 0.9261], ["O", 0.8205, 0.1645, 0.7759], ["O", 0.8095, 0.3906, 0.7982], ["O", 0.3361, 0.6875, 0.6198], ["O", 0.3079, 0.3167, 0.6799], ["Ca", 0.1659, 0.9972, 0.9363], ["Ca", 0.6844, 0.6985, 0.6446], ["Ca", 0.0616, 0.6036, 0.6935], ["O", 0.0617, 0.0473, 0.8422], ["Ca", 0.5298, 0.7415, 0.8205], ["O", 0.6478, 0.1525, 0.8541], ["Ca", 0.3204, 0.5172, 0.6448], ["Ti", 0.6587, 0.9277, 0.691], ["O", 0.8099, 0.1468, 0.9611], ["Ti", 0.9278, 0.8759, 0.8188], ["O", 0.99, 0.6762, 0.9128], ["O", 0.9327, 0.1754, 0.9056], ["O", 0.0015, 0.9889, 0.7317], ["O", 0.7657, 0.7052, 0.7393], ["O", 0.466, 0.4782, 0.732]]}, "definitions": "The barrier for holes is the channel's valence edge less the insulator's, and that for electrons is the insulator's conduction edge less the channel's. By our own rule, the glass's valence edge passes over one filled level for every 20 anions, which in oxides usually puts it 0.2 to 0.7 eV under the highest, and with nitrogen can put it further. Its conduction edge passes over up to as many empty levels that are spread over fewer than ten atoms.", "run_times": ["r²SCAN and HSE06 on the channel's crystal (4 atoms): 11 s on 16 vCPUs (Intel Xeon).", "melt, quench and vibrations of the glass with PET-MAD, 6 runs (108 atoms): 1,828 to 1,943 s each on 4 vCPUs (AMD EPYC).", "r²SCAN relaxation of the glass in the DFT code, 6 runs (108 atoms): 170 to 753 s each on 16 vCPUs (AMD EPYC, Intel Xeon).", "levels of the glass in the DFT code, once with HSE06 and twice with dielectric-dependent PBE0, 6 runs (108 atoms): 351 to 775 s each on 16 vCPUs (AMD EPYC, Intel Xeon).", "melt and quench of the insulator on the channel with PET-MAD, 10 runs (290 atoms): 640 to 1,522 s each on 16 vCPUs (AMD EPYC, Intel Xeon).", "r²SCAN relaxation of the stack in the DFT code, 10 runs (380 atoms): 439 to 1,402 s each on 16 vCPUs (Intel Xeon)."]}